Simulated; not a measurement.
{"formula": "SrBiCuOSe2", "space_group": "P2_1/m", "property": "Seebeck coefficient against doping and temperature", "of": {"carriers": "holes"}, "method": {"name": "Boltzmann equation at a constant relaxation time, on r²SCAN's bands with spin–orbit coupling", "program": "The DFT code and BoltzTraP2 26.3.1", "known_error": "In our tests on 18 doped crystals with gaps under 1 eV in r²SCAN, it missed 76 measured coefficients by 24 μV/K in the median, and nine in ten by under 100."}, "notes": ["BoltzTraP2 interpolated the bands from 230 k-points that symmetry leaves distinct, and misses further points near the edges by about 1 meV.", "Each mass is that of one parabolic band with as many holes and the same conductivity or Seebeck coefficient. Those are of the holes alone, and count the undoped crystal's own among them.", "While one sign of carrier conducts, the coefficient depends on how the relaxation time changes with energy, and not on its length. The second set of values has scattering in proportion to the density of states, which in doped crystals missed measurements by more, nearly always falling short, and sometimes had the wrong sign.", "Doping only moves the Fermi level in the static crystal's bands, which is crude at 10²¹ per cm³. Phonon drag and polarons are left out, and whether the crystal can be so doped or so heated isn't calculated.", "The remaining notes are on the crystal's structure and ground state.", "r²SCAN puts Cu's and Ag's filled d levels too high, so such a compound's gap is typically 0.6 to 1.1 eV too narrow, and can close.", "With spin–orbit coupling a gap in r²SCAN is usually too narrow, so it needn't be nearer the real one than the gap without."], "caution": "Some of these results are doubtful; see the notes after them.", "values": {"net_doping_per_cm3": [1e+18, 1e+19, 1e+20, 1e+21], "seebeck_coefficient_microvolt_per_K": {"300 K": [635, 437, 244, 88], "600 K": [682, 525, 329, 144], "900 K": [-207, 397, 368, 178]}, "seebeck_coefficient_with_scattering_by_density_of_states_microvolt_per_K": {"300 K": [589, 391, 201, 67], "600 K": [547, 483, 289, 112], "900 K": [-448, 73, 326, 145]}, "seebeck_coefficient_by_axis_microvolt_per_K": {"best conducting": {"300 K": [625, 427, 234, 89], "600 K": [664, 520, 324, 143], "900 K": [-286, 343, 365, 175]}, "second": {"300 K": [664, 466, 270, 86], "600 K": [718, 535, 337, 145], "900 K": [140, 506, 370, 174]}, "third": {"300 K": [637, 439, 248, 90], "600 K": [743, 550, 354, 183], "900 K": [531, 609, 432, 249]}}, "conductivity_over_relaxation_time_1e18_per_ohm_m_s": {"300 K": [0.013, 0.13, 1.2, 10], "600 K": [0.011, 0.1, 1.0, 9.3], "900 K": [0.08, 0.11, 0.9, 8.3]}, "conductivity_over_relaxation_time_by_axis_1e18_per_ohm_m_s": {"best conducting": {"300 K": [0.027, 0.27, 2.5, 19], "600 K": [0.022, 0.21, 2.0, 18], "900 K": [0.2, 0.22, 1.8, 16]}, "second": {"300 K": [0.0099, 0.099, 1.0, 9.8], "600 K": [0.0096, 0.095, 0.94, 8.9], "900 K": [0.04, 0.092, 0.84, 7.9]}, "third": {"300 K": [0.00092, 0.0092, 0.088, 0.74], "600 K": [0.00082, 0.0081, 0.081, 0.79], "900 K": [0.0027, 0.0091, 0.087, 0.89]}}, "undoped_seebeck_coefficient_microvolt_per_K": {"600 K": -458, "900 K": -301}, "undoped_seebeck_coefficient_with_scattering_by_density_of_states_microvolt_per_K": {"600 K": -686, "900 K": -470}, "undoped_seebeck_coefficient_by_axis_microvolt_per_K": {"best conducting": {"600 K": -534, "900 K": -362}, "second": {"600 K": -65, "900 K": 11}, "third": {"600 K": 478, "900 K": 452}}, "undoped_conductivity_over_relaxation_time_1e18_per_ohm_m_s": {"600 K": 0.004, "900 K": 0.09}, "undoped_conductivity_over_relaxation_time_by_axis_1e18_per_ohm_m_s": {"best conducting": {"600 K": 0.01, "900 K": 0.23}, "second": {"600 K": 0.0018, "900 K": 0.039}, "third": {"600 K": 8.9e-05, "900 K": 0.0024}}, "undoped_carriers_of_each_sign_per_cm3": {"600 K": 7.9e+16, "900 K": 2.1e+18}, "fermi_level_below_the_valence_band_top_eV": {"300 K": [-0.13, -0.07, -0.01, 0.09], "600 K": [-0.32, -0.2, -0.08, 0.07], "900 K": [-0.45, -0.35, -0.17, 0.04]}, "conductivity_mass_in_electron_masses": {"300 K": [2.2, 2.2, 2.3, 2.8], "600 K": [2.7, 2.7, 2.8, 3.0], "900 K": [3.1, 3.1, 3.1, 3.4]}, "seebeck_mass_in_electron_masses": {"300 K": [3.0, 3.0, 3.0, 3.1], "600 K": [3.0, 3.0, 3.0, 2.9], "900 K": [2.8, 2.8, 2.8, 2.6]}, "highest_power_factor_over_relaxation_time_1e10_W_per_m_K2_s": {"300 K": 8.9, "600 K": 20, "900 K": 26}, "doping_at_that_power_factor_per_cm3": {"300 K": 4e+20, "600 K": 8e+20, "900 K": 1e+21}, "seebeck_coefficient_at_that_power_factor_microvolt_per_K": {"300 K": 141, "600 K": 162, "900 K": 178}, "gap_of_these_bands_eV": 0.84}, "structure": {"cell": {"a": 7.664, "b": 4.055, "c": 9.259, "beta": 113.89}, "sites": [["Sr", "2e", 0.1496, 0.25, 0.4122], ["Bi", "2e", 0.6108, 0.25, 0.2031], ["Cu", "2e", 0.8705, 0.25, 0.9679], ["O", "2e", 0.8295, 0.25, 0.4267], ["Se", "2e", 0.131, 0.25, 0.8724], ["Se", "2e", 0.5878, 0.25, 0.71]], "relaxed_in": "r²SCAN", "starting_structure": "a calculated one from the Open Quantum Materials Database"}, "ground_state": {"method": "r²SCAN", "program": "dft", "energy_above_hull_meV_per_atom": 3, "magnetic_order": "none"}, "notes_on_the_results": {"notes": ["The undoped crystal's own electrons and holes change the coefficient by 10 μV/K or more up to 10¹⁸ per cm³ at 600 K and up to 10¹⁹ at 900 K, and the second set's often at heavier doping and lower temperature too. Those values, of which some even have their sign reversed, hang on the gap, and on giving electrons and holes the same relaxation time. r²SCAN usually makes a gap too narrow. HSE06 gives these bands a gap of 1.40 eV.", "The bands have a gap of 0.84 eV, against a gap of 1.28 eV without spin–orbit coupling.", "Within 0.3 eV of their top, the valence bands have maxima at the zone-boundary point k = (0.5, 0, 0) (one valley) and at a point near k = (0.5, 0.09, 0) (2 valleys, 0.15 eV lower). Here k is in the reciprocal axes of the conventional cell. Valleys with a barrier of under 15 meV between them count as one.", "The undoped values hang on the gap, and the coefficient above all on the assumption that electrons and holes have the same relaxation time. At 600 K they hold only for a perfect crystal, since a real one's defects can outnumber so few carriers. At 300 K the gap is too wide for the sums to give them.", "The values without an axis are for grains of all orientations side by side. In so low a symmetry the axes are the conductivity's principal ones, which are found anew at each doping and temperature. It can conduct under 5% as well along the third as it does at best, so the coefficient there is of little use, and a few carriers of the other sign can set it.", "The highest power factor is sought among the dopings of 10¹⁷ to 10²¹ per cm³ that give the coefficient the carriers' own sign, and leave the Fermi level within 0.5 eV of the gap. At 900 K it is still rising at one of those limits."]}, "run_times": {"this_property": ["r²SCAN+SOC single point with band energies, 3 runs (12 atoms, 36 k-points): from 27 s (bands at 49 k-points) to 51 s (bands at 119 k-points) on 16 vCPUs (AMD EPYC), summing to 1.9 min.", "BoltzTraP2, band interpolation and Boltzmann transport (12 atoms, 8 bands, 230 irreducible k-points): 4 s on 4 vCPUs (AMD EPYC).", "BoltzTraP2, band interpolation and search for valleys (12 atoms, 8 bands, 230 irreducible k-points): 2 s on 4 vCPUs (AMD EPYC).", "Together these used 31 vCPU-minutes."]}}